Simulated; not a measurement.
{"formula": "Ca6FeN5", "space_group": "P6_3/mcm", "property": "surface energy and band edges", "of": {"face": "(1 0 -1 2)", "termination": "Ca, with N at 0.24 Å, Ca at 0.35 Å, N at 0.73 Å, Ca at 0.82 Å and N at 1.33 Å beneath it as cut"}, "method": {"name": "r²SCAN on a slab, with HSE06 for the band edges that are marked so", "program": "dft", "known_error": "Magnets with a gap are untested, and on ten faces of other crystals ionisation energies were on average 0.8 eV too low in r²SCAN and 0.4 eV off in HSE06, and up to 1.7 and 1.1 too low."}, "notes": ["The slab was started in the crystal's magnetic order, and no other was tried at the face.", "The moments are sizes, for each element's outermost atoms, however deep those lie. Each is within a sphere whose radius is about 0.4 of its atom's shortest bond, so a change in that bond at the face changes the value by that alone.", "The cut breaks 15.8 Ca–N (2.40 to 2.68 Å) bonds per nm², for the two new faces together.", "The slab's atoms weren't shaken in DFT, so any distortion that orders the orbitals at the face may have been missed. In our tests with a U on six faces whose ions have a choice of orbitals, shaking lowered two surface energies, by 12 and 23%.", "The slab is bare and stoichiometric. A learned potential (PET-OMat) chose its cut and starting positions, from which r²SCAN relaxed it, with its middle held. A reconstruction may have been missed.", "The remaining notes are on the crystal's structure and ground state.", "r²SCAN can choose the wrong magnetic order, or give one to a crystal that really has none."], "caution": "The crystal's structure or ground state is in some doubt; see the notes after the results.", "structure": {"cell": {"a": 6.211, "c": 12.182}, "sites": [["Ca", "12k", 0.3994, 0, 0.1207], ["Fe", "2a", 0, 0, 0.25], ["N", "4d", "1/3", "2/3", 0], ["N", "6g", 0.7122, 0, 0.25]], "relaxed_in": "r²SCAN", "starting_structure": "a calculated one from the Materials Project", "slab": {"atoms": 192, "thickness_A": 32.2, "surface_cell": {"a": 6.22, "b": 16.24, "gamma": 90.0}}}, "values": {"surface_energy_J_per_m2": 0.85, "ionisation_energy_eV": 1.91, "electron_affinity_eV": 1.5, "ionisation_energy_hse06_eV": 2.34, "electron_affinity_hse06_eV": 0.87, "gap_at_face_eV": 0.41, "tensile_surface_stress_averaged_over_directions_N_per_m": 0.7, "outer_atoms_move_out_from_slab_middle_A": {"Ca": -0.09}, "moment_within_spheres_of_topmost_atoms_μB": {"Fe": 2.12}, "their_moment_within_spheres_in_the_crystal_μB": {"Fe": 2.16}}, "ground_state": {"method": "r²SCAN", "program": "dft", "energy_above_hull_meV_per_atom": 0, "magnetic_order": "antiferromagnetic"}, "notes_on_the_results": {"notes": ["Another cut of this face gives 0.84 J/m².", "The remaining notes are on the crystal's structure and ground state.", "A distortion to a lower symmetry shifts atoms by up to 0.10 Å, which is averaged out in the structure that is given.", "Without a U, the gap in r²SCAN of a compound with moments on an open d shell can be several times too narrow."]}, "run_times": {"this_property": ["The learned potential PET-OMat, first guess at the structure, which DFT may not use (96 atoms): 12 s on 4 vCPUs (Intel Xeon).", "The learned potential PET-OMat, screening and relaxations of candidate slabs, 5 runs: from 10 s (at most 96 atoms) to 12 min (at most 200 atoms, 2 faces) on 16 vCPUs (AMD EPYC), summing to 28 min.", "r²SCAN relaxation in a fixed cell, 3 runs (96 atoms, spin-polarised, cell with vacuum): from 4.2 min (8 k-points, 10 steps) to 21 min (4 k-points, 16 steps) on 16 vCPUs, summing to 35 min.", "r²SCAN relaxation in a fixed cell, 7 runs (spin-polarised, cell with vacuum): from 6.1 min (192 atoms, 8 k-points, 5 steps) to 33 min (288 atoms, 9 k-points, 9 steps) on 32 vCPUs, summing to 2.1 h.", "r²SCAN single point, 12 runs (spin-polarised): from 50 s (96 atoms, 3 k-points, cell with vacuum) to 19 min (288 atoms, 4 k-points, cell with vacuum) on 16 vCPUs, summing to 74 min.", "r²SCAN single point, 2 runs (spin-polarised): 10 min (96 atoms, 192 k-points) and 15 min (192 atoms, 16 k-points, cell with vacuum) on 32 vCPUs (AMD EPYC).", "r²SCAN single point with band energies, 4 runs (spin-polarised): from 30 s (48 atoms, 8 k-points, bands at 1 k-point) to 29 min (192 atoms, 10 k-points, bands at 14 k-points, cell with vacuum) on 16 vCPUs, summing to 60 min.", "r²SCAN single point with band energies (288 atoms, 4 k-points, bands at 14 k-points, spin-polarised, cell with vacuum): 42 min on 32 vCPUs (Intel Xeon).", "HSE06 single point with band energies (48 atoms, 8 k-points, bands at 3 k-points, spin-polarised): 4.3 min on 32 vCPUs (AMD EPYC).", "HSE06 single point, 2 runs (96 atoms, 3 k-points, spin-polarised, cell with vacuum): 13 to 14 min each on 16 vCPUs (Intel Xeon).", "r²SCAN single point, out of memory (288 atoms, 16 k-points, spin-polarised, cell with vacuum): 37 s on 16 vCPUs (Intel Xeon).", "Together these used 166 vCPU-hours.", "These runs were for 5 cuts of its faces together."]}}